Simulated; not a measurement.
{"material": "amorphous Ge₃₀Se₃₆Te₃₄", "family": "selector and phase-change alloys", "design": {"base": "Ge", "second": "Te", "second_percent": 34, "third": "Se", "third_percent": 36, "fourth": null, "fourth_percent": 0}, "nominal_atomic_percent": {"Ge": 30.0, "Se": 36.0, "Te": 34.0}, "method": "One cell of this glass, which learned potentials quenched from the melt and DFT then relaxed. One cell's values scatter about the glass's. The melts were cooled under a load, which was chosen to bring six trial glasses near their measured densities. So fast a quench leaves more disorder than a real glass has, and the composition may really crystallise or unmix. VASP then calculated the cells in r²SCAN+rVV10 at one k-point, without spin. A learned potential proposes how the ions follow a strain or a field, and directions in which it slides are pinned. That can leave one cell's modulus a fifth too high. The moduli are Voigt's averages, an upper bound. Neighbours are counted within 0.4 Å of the sum of their covalent radii but not across four-membered rings, and their means are over the atoms. The mean bond length averages each kind of bond's median. The formation energy is from the elements' crystals and molecules, with no correction. The electrons' responses are plain r²SCAN's. The spectrum is of independent electrons on a finer mesh, with the empty bands raised by HSE06's shift. Tauc's line is fitted where α is 100,000 to 400,000 per cm. The index is at 1550 nm, from that spectrum alone. The index leaves out the defects' absorption, below the Tauc gap or under 0.25 eV in r²SCAN. A nearly gapless cell's index can be a fifth from the others'.", "check_against_measurements": {"summary": "Against measurements on chalcogenide films and glasses, this method's mean error, and its root-mean-square error in a change, were: density 3% low and 4% (32 cases, and 1 with no value); Young's modulus 14% low and 20% (32 cases); index 7% high and 11% (18 cases); dielectric constant κ 4% high and 24% (8 cases, and 2 with no value); Tauc gap 22% low and 29% (27 cases). Over amorphous materials of all sorts, they were 1% high and 2% for 50 bond lengths, and 1% high and 13% for 53 coordination numbers. Between like materials the Tauc gap did no better than predicting no change. There were too few cases to judge dielectric constant κ. No formation energy or thermal conductivity was compared.", "properties": {"density": {"bar": "met", "least_change_taken_as_resolved": "10%"}, "Young's modulus": {"bar": "missed, with an error in a change of 20%, against a bar of 13% and 44% for predicting no change", "least_change_taken_as_resolved": "22%"}, "refractive index": {"bar": "missed, with an error in a change of 11%, against a bar of 3.5% and 22% for predicting no change", "least_change_taken_as_resolved": "13%"}, "mean bond length": {"bar": "missed, with an error in a change of 2.7% among films, against a bar of 2% and 22% for predicting no change", "least_change_taken_as_resolved": "4%"}, "mean coordination number": {"bar": "missed, with an error in a change of 13% (15% among films), against a bar of 10% and 69% for predicting no change", "least_change_taken_as_resolved": "17%"}}, "failed": {"Tauc gap, between like materials": "an error in a change of 29%, against a bar of 9% and 24% for predicting no change"}}, "atoms_in_the_cell": {"Ge": 30, "Se": 36, "Te": 34}, "density_g_per_cm3": 4.768, "youngs_modulus_gpa": 19.664, "mean_coordination": 2.64, "mean_bond_length_angstrom": 2.506, "formation_energy_ev_per_atom": -0.083, "static_dielectric_constant": 12.857, "refractive_index": 3.116, "tauc_gap_ev": 1.123, "bulk_modulus_gpa": 14.115, "shear_modulus_gpa": 7.755, "electronic_dielectric_constant": 8.914, "hse06_gap_between_levels_at_gamma_ev": 0.759, "failures": [], "structure_from_the_learned_potential": {"cubic_cell_side_angstrom": 14.856, "positions_angstrom": {"Ge": [[14.623, 7.076, 0.572], [5.142, 1.492, 13.021], [2.061, 1.325, 11.314], [8.081, 12.55, 12.755], [5.453, 8.594, 6.333], [1.507, 12.493, 4.4], [6.093, 1.536, 3.563], [7.015, 7.295, 1.138], [6.559, 7.944, 12.164], [8.439, 9.052, 5.454], [0.478, 10.983, 7.609], [10.553, 0.65, 12.249], [2.87, 10.687, 1.495], [2.965, 3.701, 3.589], [14.697, 3.676, 1.689], [10.558, 7.488, 2.479], [4.839, 13.829, 10.466], [9.672, 0.838, 0.978], [13.5, 1.296, 10.125], [3.942, 7.167, 9.62], [7.318, 14.521, 0.728], [1.188, 0.529, 3.397], [12.077, 3.402, 7.426], [0.133, 10.858, 14.218], [5.065, 8.63, 2.174], [11.467, 12.214, 13.545], [5.972, 3.582, 0.985], [0.301, 8.286, 9.186], [7.624, 5.357, 10.093], [12.433, 5.31, 4.212]], "Se": [[5.59, 1.207, 10.688], [2.268, 12.168, 6.6], [7.355, 5.719, 12.399], [4.166, 2.122, 2.06], [12.819, 3.532, 9.678], [0.149, 8.77, 6.824], [14.44, 13.882, 4.323], [6.695, 14.179, 3.059], [10.264, 6.991, 0.2], [6.971, 2.71, 13.865], [5.108, 14.476, 14.469], [11.414, 14.575, 14.304], [6.653, 10.594, 5.86], [7.645, 3.113, 2.647], [1.313, 10.366, 3.334], [11.648, 14.671, 10.315], [4.109, 9.119, 8.215], [3.101, 2.696, 12.978], [6.894, 9.054, 14.208], [1.685, 2.261, 4.979], [12.961, 3.188, 3.237], [11.2, 11.049, 0.711], [7.274, 7.056, 6.104], [4.966, 11.054, 2.464], [8.064, 12.29, 0.26], [1.547, 5.181, 2.42], [14.685, 1.501, 12.16], [8.309, 14.795, 11.983], [2.626, 13.847, 11.405], [9.941, 11.324, 11.956], [13.942, 4.784, 14.618], [3.06, 13.895, 3.303], [3.09, 8.454, 0.775], [2.077, 12.174, 14.712], [4.182, 7.913, 11.854], [4.935, 13.348, 8.117]], "Te": [[10.683, 14.412, 3.026], [9.792, 1.289, 5.029], [12.674, 6.24, 11.872], [13.623, 10.906, 1.65], [12.267, 1.026, 6.404], [11.011, 3.083, 0.491], [0.177, 0.363, 8.214], [9.522, 4.024, 7.184], [6.953, 14.59, 7.163], [4.835, 5.767, 0.409], [5.83, 11.712, 11.744], [13.752, 12.216, 12.384], [10.619, 9.109, 6.864], [12.636, 8.081, 9.867], [3.715, 7.775, 4.431], [0.608, 1.311, 1.006], [5.354, 5.146, 8.821], [5.762, 1.997, 6.121], [7.649, 9.223, 10.119], [4.815, 5.156, 4.717], [9.098, 9.597, 2.996], [1.566, 6.074, 9.595], [8.578, 2.978, 9.56], [13.028, 12.228, 7.772], [11.78, 11.301, 5.507], [9.839, 5.499, 4.016], [12.488, 8.093, 13.971], [9.346, 7.168, 9.367], [1.354, 10.539, 10.01], [2.167, 2.188, 8.869], [13.101, 7.601, 3.165], [10.462, 3.213, 12.639], [13.524, 5.338, 6.537], [0.626, 8.592, 13.075]]}}, "structure_relaxed_by_dft": {"cubic_cell_side_angstrom": 14.827, "positions_angstrom": {"Ge": [[14.628, 7.03, 0.506], [5.069, 1.49, 13.066], [2.025, 1.347, 11.339], [8.039, 12.561, 12.719], [5.425, 8.598, 6.19], [1.461, 12.415, 4.299], [6.078, 1.603, 3.691], [6.987, 7.376, 1.248], [6.698, 7.882, 12.174], [8.448, 9.088, 5.505], [0.573, 10.941, 7.623], [10.543, 0.632, 12.197], [2.909, 10.736, 1.322], [2.9, 3.596, 3.742], [14.72, 3.686, 1.615], [10.531, 7.62, 2.485], [4.824, 13.857, 10.444], [9.648, 0.792, 0.91], [13.475, 1.25, 10.063], [4.041, 7.093, 9.608], [7.242, 14.56, 0.727], [1.052, 0.479, 3.362], [12.082, 3.394, 7.372], [0.11, 10.836, 14.153], [4.998, 8.705, 2.31], [11.413, 12.173, 13.464], [5.837, 3.627, 1.142], [0.371, 8.274, 9.269], [7.669, 5.243, 10.072], [12.455, 5.389, 4.161]], "Se": [[5.57, 1.269, 10.74], [2.32, 12.04, 6.457], [7.561, 5.672, 12.402], [4.145, 2.068, 2.141], [12.857, 3.509, 9.615], [0.22, 8.717, 6.9], [14.328, 13.749, 4.311], [6.744, 14.248, 3.098], [10.212, 7.066, 0.205], [6.878, 2.646, 14.055], [5.083, 14.344, 14.378], [11.429, 14.541, 14.244], [6.687, 10.637, 5.951], [7.535, 3.268, 2.778], [1.207, 10.393, 3.074], [11.601, 14.61, 10.252], [4.22, 9.015, 8.218], [3.044, 2.73, 13.011], [6.928, 9.059, 14.198], [1.442, 2.178, 4.961], [12.929, 3.284, 3.139], [11.146, 10.989, 0.616], [7.249, 7.06, 5.844], [4.958, 11.204, 2.298], [8.055, 12.341, 0.262], [1.641, 5.104, 2.41], [14.596, 1.455, 12.141], [8.28, 14.802, 11.958], [2.646, 13.864, 11.473], [9.878, 11.339, 11.858], [14.065, 4.738, 14.451], [2.977, 13.89, 3.233], [3.123, 8.477, 0.727], [2.039, 12.194, 14.519], [4.323, 7.812, 11.852], [4.789, 13.475, 8.11]], "Te": [[10.666, 14.388, 2.967], [9.802, 1.356, 4.966], [12.487, 6.207, 11.846], [13.585, 10.98, 1.621], [12.286, 1.046, 6.286], [10.878, 3.073, 0.464], [0.258, 0.266, 8.256], [9.492, 3.953, 7.122], [7.016, 14.345, 7.218], [4.88, 5.828, 0.38], [5.831, 11.697, 11.648], [13.67, 12.085, 12.26], [10.665, 9.035, 6.856], [12.674, 8.068, 9.874], [3.594, 8.146, 4.482], [0.46, 1.243, 0.98], [5.373, 4.986, 8.878], [5.713, 1.986, 6.211], [7.681, 9.112, 10.059], [4.533, 4.649, 5.303], [9.1, 9.73, 3.063], [1.624, 6.072, 9.718], [8.603, 2.851, 9.475], [13.074, 12.142, 7.798], [11.85, 11.238, 5.51], [9.864, 5.596, 4.005], [12.45, 8.081, 13.931], [9.327, 7.048, 9.19], [1.425, 10.537, 10.068], [2.148, 2.188, 8.89], [13.088, 7.709, 3.137], [10.348, 3.193, 12.558], [13.495, 5.366, 6.517], [0.699, 8.552, 13.064]]}}, "run_times": ["melt and quench on a learned NEP in LAMMPS, and an anneal on PET-MAD-S 1.6, 6 runs (100 atoms): 626 to 1,385 s each on 4 vCPUs (AMD EPYC, Intel Xeon).", "r²SCAN+rVV10 relaxation in VASP, 6 runs (100 atoms): 542 to 1,729 s each on 16 vCPUs (AMD EPYC, Intel Xeon).", "r²SCAN response to a field in VASP, 3 runs (100 atoms): 1,876 to 3,770 s each on 16 vCPUs (AMD EPYC, Intel Xeon).", "r²SCAN+rVV10 force constants in VASP, 3 runs (100 atoms): 477 to 847 s each on 16 vCPUs (AMD EPYC, Intel Xeon).", "r²SCAN+rVV10 elastic constants in VASP, 6 runs (100 atoms): 662 to 1,584 s each on 16 vCPUs (AMD EPYC, Intel Xeon).", "HSE06 levels in VASP, 4 runs (100 atoms): 168 to 260 s each on 16 vCPUs (Intel Xeon).", "r²SCAN optical spectrum in VASP, 4 runs (100 atoms): 506 to 596 s each on 16 vCPUs (AMD EPYC, Intel Xeon).", "r²SCAN response to a field in VASP, with no result: 194 s on 16 vCPUs (AMD EPYC)."]}